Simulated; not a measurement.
{"formula": "K4Zr5O12", "space_group": "P-3m1", "property": "band gap under pressure", "method": {"name": "r²SCAN, from cells of slightly less and more volume with the shape and atoms relaxed, at 0 K", "program": "dft", "known_error": "In our tests of r²SCAN on nine mostly stiff crystals without moments, the gap's dE/d ln V was on average 1.0 eV from the measured one and its dE/dP 7 meV per GPa, though a soft crystal's error per GPa can be many times that."}, "notes": ["The remaining notes are on the crystal's structure and ground state.", "The gap in r²SCAN is typically 20 to 30% too narrow, by our tests."], "values": {"gap_slope_with_pressure_meV_per_GPa": -10.7, "gap_slope_with_log_volume_eV": 1.48, "least_direct_gap_slope_with_log_volume_eV": 1.48, "hydrostatic_bulk_modulus_GPa": 139}, "structure": {"cell": {"a": 5.829, "c": 10.462}, "sites": [["K", "2c", 0, 0, 0.3213], ["K", "2d", "1/3", "2/3", 0.1127], ["Zr", "1a", 0, 0, 0], ["Zr", "2d", "1/3", "2/3", 0.4759], ["Zr", "2d", "1/3", "2/3", 0.7836], ["O", "6i", 0.165, 0.835, 0.8785], ["O", "6i", 0.4905, 0.5095, 0.6226]], "relaxed_in": "r²SCAN", "starting_structure": "a measured one from the Crystallography Open Database"}, "ground_state": {"method": "r²SCAN", "program": "dft", "energy_above_hull_meV_per_atom": 0, "band_gap_eV": 3.69, "magnetic_order": "none"}, "notes_on_the_results": {"notes": ["With 2% less and more volume (steps of 0.02 in ln V), and the shape and atoms relaxed, the pressure changes by +2.91 and −2.67 GPa, which is a bulk modulus of 139 GPa. Each 1% of volume changes a by 0.33% and c by 0.35%.", "The r²SCAN gap changes by −29 meV when squeezed and by +31 meV when stretched, so dE/d ln V is 1.48 eV and dE/dP is −10.7 meV per GPa.", "The gap stays direct, so the least direct gap has nearly the same slope."]}, "run_times": {"this_property": ["r²SCAN relaxation in a fixed cell, 5 runs (21 atoms, 196 k-points): from 10 s (1 step) to 20 s (6 steps) on 16 vCPUs (AMD EPYC), summing to 75 s.", "r²SCAN single point with band energies, 3 runs (21 atoms, 36 k-points, bands at 43 k-points): 8 to 10 s each on 16 vCPUs (AMD EPYC), summing to 27 s.", "Together these used 27 vCPU-minutes."]}}